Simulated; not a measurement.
{"material": "amorphous Lu₃₇Hf₃₄Ti₂₉ oxide", "nominal_atomic_percent": {"Hf": 12.08, "Lu": 13.14, "O": 64.48, "Ti": 10.3}, "how_its_cells_were_made": "The learned potential PET-MAD-S 1.6 cooled 6 melts of about 99 atoms (starting temperature 4200 to 4500 K) at 92 to 98 K/ps, with its pressure corrected to DFT's, to 45% of their starting temperature, and then to 300 K in a few ps. VASP, in r²SCAN+rVV10 without spin, then relaxed each glass's atoms and volume at 0 K. Springs kept the hot anions from pairing. So fast a quench leaves more disorder than a real glass has, and the composition may really crystallise or unmix.", "cells": 6, "density": {"method": "The volume that VASP's r²SCAN+rVV10 gave after the learned potential's quench.", "known_error": "It was 4% from the measured density (root mean square) in 45 oxide glasses and dense films.", "g_per_cm3": 7.73}, "thermal_conductivity": {"method": "Calculated by the harmonic theory of Allen and Feldman, in r²SCAN+rVV10 without spin, by our plane-wave PAW DFT code. That relaxed each cell's atoms again at its volume, to 0.003 eV/Å, and found its force constants by perturbation theory, at 500 eV and Γ. They were interpolated to 4×4×4 wavevectors, with the long-ranged forces of the Born charges. A mode's diffusivity sums its couplings to the others by the heat flux, and we gave that sum's delta function a Gaussian's standard deviation of 1.1 meV, which is four spacings of the lower half of the modes. The modes have Bose–Einstein statistics, and the structure is frozen at every temperature. Anharmonicity, the long free paths of sound waves, any electrons' heat and a film's interfaces are left out.", "known_error": "It usually reads low, and it failed its check on films. For about 55 bulk oxide glasses at room temperature, it gave a median 0.8 of the measured value, and 0.65 to 1.1 for eight in ten. About a quarter of those were measured as diffusivities, which we multiplied by our own heat capacities. For 19 oxide and nitride films the median was 0.8 too, but that range was 0.5 to 1.6, and it predicted the changes between one laboratory's films no better than assuming none. In–Zn and In–Ga–Zn oxides read 0.45 to 0.75, and no oxide of Hf or Zr could be checked. Other temperatures are nearly unchecked, and the cold values can be much lower still, as Si₃N₄'s was at 100 K.", "numerical_tests": "In tests on three to fourteen oxide cells each, other k-points, a higher cutoff or HSE06 moved the value at 300 K by under 2%. Twice the atoms moved Al₂O₃'s by 2%, and SiO₂'s by −1 ± 8%. VASP's force constants, with our own sum, agreed within 3% in two cells.", "cautions": ["Some of these results are doubtful; see the notes after them."], "at_300_k_w_per_m_k": 0.759, "its_standard_error_over_the_cells": 0.01, "by_cell_at_300_k_w_per_m_k": {"1": 0.737, "2": 0.753, "3": 0.751, "4": 0.797, "5": 0.777, "6": 0.737}, "thermal_diffusivity_at_300_k_mm2_per_s": 0.309, "by_temperature_w_per_m_k": {"100 K": 0.372, "150 K": 0.512, "200 K": 0.62, "250 K": 0.7, "300 K": 0.759, "400 K": 0.832, "500 K": 0.874, "600 K": 0.899}, "notes_on_the_results": {"cautions": ["In cells 2 and 4, some interpolated modes away from Γ are imaginary, and are left out."]}}, "minimum_thermal_conductivity": {"method": "Cahill and Pohl's formula, for comparison, with the speeds of sound from Voigt's averages of VASP's r²SCAN+rVV10 elastic constants. For those a learned potential proposed how the ions follow a strain.", "known_error": "For about 75 oxides and nitrides, the value at 300 K was a median 1.0 times the measured one, and 0.7 to 1.6 for eight in ten. Such cells' Young's moduli average about a fifth under the measured ones, so the speeds are probably a tenth low.", "longitudinal_and_transverse_speeds_km_per_s": [4.78, 2.49], "at_300_k_w_per_m_k": 0.89, "at_high_temperature_w_per_m_k": 0.99}, "thermodynamics": {"method": "Our harmonic sums over the same r²SCAN+rVV10 modes of our DFT code, at constant volume.", "known_error": "They weren't checked against measurements. They leave out anharmonicity, expansion, the glass transition and the configurational entropy.", "heat_capacity_j_per_g_k": {"100 K": 0.136, "150 K": 0.201, "200 K": 0.252, "250 K": 0.29, "300 K": 0.318, "400 K": 0.353, "500 K": 0.373, "600 K": 0.385}, "vibrational_entropy_at_300_k_j_per_k_and_mole_of_atoms": 20.7, "zero_point_energy_mev_per_atom": 66.7}, "vibrations": {"method": "Our sums over the same harmonic r²SCAN+rVV10 modes and Allen–Feldman diffusivities of our DFT code, with the cells pooled. A participation ratio is 1 where all atoms share a mode's energy equally.", "known_error": "They weren't checked against measurements. In four cells of various glasses, VASP's wavenumbers agreed within about 5 cm⁻¹ (root mean square). So small a cell describes the lowest band poorly, and overstates a localised mode's participation ratio.", "columns": ["per cent of the modes", "their mean diffusivity in mm²/s", "per cent of the conductivity at 300 K", "their mean participation ratio at Γ", "per cent of the infrared intensity at Γ, by the Born charges of every cell"], "by_wavenumber_per_cm": {"0 to 50": [2.1, 0.768, 6.8, 0.18, 0.1], "50 to 100": [8.9, 0.421, 15.7, 0.22, 0.7], "100 to 150": [10.2, 0.338, 14.2, 0.25, 1.7], "150 to 200": [8.5, 0.276, 9.4, 0.34, 3.7], "200 to 250": [7.7, 0.249, 7.4, 0.38, 5.6], "250 to 300": [7.5, 0.259, 7.1, 0.36, 9.1], "300 to 350": [7.3, 0.274, 7.0, 0.36, 9.4], "350 to 400": [7.2, 0.275, 6.5, 0.35, 12.5], "400 to 450": [7.2, 0.27, 5.9, 0.33, 12.6], "450 to 500": [6.8, 0.268, 5.1, 0.3, 9.8], "500 to 550": [6.0, 0.272, 4.2, 0.27, 9.2], "550 to 600": [5.2, 0.28, 3.4, 0.28, 7.9], "600 to 650": [4.0, 0.311, 2.6, 0.28, 5.6], "650 to 700": [3.3, 0.306, 1.9, 0.25, 4.4], "700 to 750": [2.9, 0.275, 1.4, 0.24, 2.6], "750 to 800": [3.0, 0.229, 1.0, 0.17, 2.6], "800 to 850": [1.7, 0.179, 0.4, 0.1, 1.7], "850 to 900": [0.6, 0.094, 0.1, 0.05, 0.5], "900 to 950": [0.1, 0.101, 0.0, 0.02, 0.2]}}, "dielectric_response": {"method": "Perturbation theory in r²SCAN+rVV10 by our DFT code, on a shifted 2×2×2 mesh, with the ions' part from the harmonic modes at Γ. One soft mode can dominate that part in a cell, so these are medians over every cell.", "known_error": "These weren't themselves checked against measurements. In 356 oxide cells both constants were a median 2% above those of a method in VASP, whose static constant erred by about 25% against measured oxides. That one was 1.6 to 1.8 times too high for five of nine films with much La or Zr, and only 0.4 to 0.6 of the four highest measured constants, those of Nb₂O₅, SrTa₂O₆, LaLuO₃ and a bismuth borate.", "electronic_dielectric_constant": 4.31, "static_dielectric_constant": 18.2, "mean_born_charges_e": {"Hf": 5.04, "Lu": 3.79, "O": -2.43, "Ti": 4.52}}, "run_times": ["r²SCAN+rVV10 relaxation, perturbation theory with a field and Allen–Feldman sums in our DFT code, 6 runs (96 to 101 atoms): 748 to 1,217 s each on 16 vCPUs (AMD EPYC)."]}